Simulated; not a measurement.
{"step": "SiF2* → SiF* + F*", "face": "Ir(100)", "about": "Part of a network of reactions for the thermal atomic layer deposition of Ir on itself. The slab was cut from the crystal at rev-vdW-DF2's lattice (a = 3.859 Å), and is 7.7 Å thick, with its lowest 60% of atoms held. In rev-vdW-DF2 its surface energy is 22% above that of the lowest face that was tried, (111). In rev-vdW-DF2's tests of this slab with Cl, CO and an adatom, a finer k-mesh than the energies' moved an energy of adsorption by up to 0.009 eV (0.5%), a wider cell (where the site was the same) by 0.02 eV (0.9%), and more held layers by 0.06 eV (3.3%), where the percentages are of those energies' mean size. This face is as it was cut. A real clean Ir(100) takes on a denser, nearly hexagonal top layer, which many adsorbates undo, and which wasn't calculated.", "method": "Plane-wave PAW DFT in our DFT code. rev-vdW-DF2 made the structures and vibrations, from starts that learned potentials proposed, and r²SCAN+rVV10, optB88-vdW and RPBE are single points on those structures. optB88-vdW is close kin to rev-vdW-DF2, so their agreement shows little, and RPBE has no dispersion, so it binds large fragments too weakly. A star marks what is adsorbed. Each fragment is alone in its cell on a clean face, where a film that grows is crowded and rough. Energies are electronic, with no zero-point energy unless they say so. The slab is Ir80, with its lowest 48 atoms held, in a cell of 1.19 nm² by 25 Å, with a dipole correction. Its k-mesh is 2×2 shifted for structures and 3×3 shifted for energies, which are extrapolated from a Gaussian smearing of 0.2 eV. Each energy had a search for lower electronic states. rev-vdW-DF2's also tested for a magnet, and the other methods have spin only where it found one. Wavenumbers are with the slab held still, so by the reduced mass the stretch of a bond to one of its atoms is too low, by up to about half where that atom is much the lighter. Reactants and products are each at their lowest found, and apart, from runs that aren't among those timed here. Free molecules and solids were relaxed in rev-vdW-DF2 too, in cells and meshes of their own, and each method has one cutoff for them and the slab. Atoms count as bonded within 1.22 times the sum of their covalent radii plus 0.1 Å, and hollows of different stacking aren't told apart.", "search": "The learned potential PET-MAD began 18 scans and 40 guesses with the bonds half made, and refined the lowest, which it also tried at 24 other places. Another learned potential climbed from 32 copies of the lowest tops. DFT tried 1 of the lowest paths, and a lower one may exist. Moves between sites and conformers are taken to be faster than the step. One calculator jumped between all these structures, which is the likely cause of any warning on its trajectory's energy.", "known_errors": ["Against 15 barriers of small molecules on Ru, Rh, Ir and NiAl, derived from measurements (three are those of functionals that match molecular beams, one of them RPBE), the mean absolute error was 0.41 eV (46% of the mean size) in rev-vdW-DF2, 0.50 (55%) in r²SCAN+rVV10, 0.35 (39%) in optB88-vdW and 0.16 (18%) in RPBE. On average rev-vdW-DF2 put the 7 from the gas 0.56 eV (77%) too low, the 5 splittings on the surface 0.29 eV (31%) too low and the 3 recombinations 0.28 eV (22%) too high. In rev-vdW-DF2, 29 differences between them of over 0.2 eV (0.87 on average) were 58% off, and 86% had the right sign. So rev-vdW-DF2 missed our pass mark (0.2 eV and 25%, with differences under 50% off and 85% right in sign). RPBE met it. Trends between faces are barely tested. No measured case had a halogen, a precursor or a large ligand, or was on Mo or a silicide.", "A random 162 steps were searched again on PET-MAD alone, about three times as hard and from another seed. In rev-vdW-DF2 its top was over 0.1 eV lower (about 14% of a typical barrier) in 24, and that much higher in 11. Only 10 of the lower ones were converged saddles that lead to the products, and those were at most 0.5 eV lower.", "As a test of the program alone, VASP made r²SCAN+rVV10 single points on the same structures for 1099 steps of smaller fragments without spin. Its barriers differed from our DFT code's by a mean 0.004 eV (0.6% of their mean size), and by at most 0.03."], "outcome": "The top is a saddle that was converged on DFT's forces, with a negative curvature along its mode. DFT relaxations from its two sides gave the structures before and after it. Those could stop at 0.05 eV/Å, so either may be a shelf and no true minimum.", "top_above_the_reactants_eV": {"rev-vdW-DF2": 0.91, "r²SCAN+rVV10": 0.89, "optB88-vdW": 1.0, "RPBE": 0.96, "range": "0.11 eV, 12% of their mean size (0.11 eV without RPBE)"}, "top_above_the_free_molecule_eV": {"rev-vdW-DF2": -2.46, "r²SCAN+rVV10": -3.11, "optB88-vdW": -2.34, "RPBE": -1.9, "range": "1.21 eV, 49% of their mean size (0.77 eV without RPBE)", "signs": "agree"}, "reaction_energy_eV": {"rev-vdW-DF2": 0.3, "r²SCAN+rVV10": 0.14, "optB88-vdW": 0.4, "RPBE": 0.41, "range": "0.27 eV, 86% of their mean size (0.26 eV without RPBE)", "signs": "agree"}, "rates": {"about": "By transition-state theory, at kT/h over the highest in free energy of the top and the two sides, with no tunnelling, diffusion or count of equivalent paths. Where two fragments meet, a constant is per site, and is to be multiplied by both coverages. The adsorbate's atoms vibrate harmonically on a rigid slab, with imaginary modes and those under 50 cm⁻¹ raised to that, which understates the entropy of what is loosely bound.", "°C": [200, 300, 400], "forward": {"rev-vdW-DF2_zero_point_change_to_the_top_eV": -0.03, "rev-vdW-DF2_prefactor_over_the_top_at_300_°C_per_s": "2.1e+12", "log10_rate_constant_per_s": {"rev-vdW-DF2": [2.9, 4.6, 5.7], "r²SCAN+rVV10": [3.1, 4.7, 5.9], "optB88-vdW": [2.0, 3.8, 5.1], "RPBE": [2.3, 4.1, 5.4], "range": [1.1, 0.9, 0.8], "range_without_RPBE": [1.1, 0.9, 0.8]}}, "backward": {"rev-vdW-DF2_zero_point_change_to_the_top_eV": -0.01, "rev-vdW-DF2_prefactor_over_the_top_at_300_°C_per_s": "5.6e+12", "log10_rate_constant_per_s": {"rev-vdW-DF2": [6.3, 7.5, 8.3], "r²SCAN+rVV10": [4.8, 6.2, 7.2], "optB88-vdW": [6.4, 7.5, 8.3], "RPBE": [6.9, 7.9, 8.7], "range": [2.1, 1.7, 1.5], "range_without_RPBE": [1.6, 1.3, 1.1]}}, "from_the_gas": {"about": "Of an ideal gas that is trapped at every collision, and then either leaves or takes this step, on 15 sites a nm².", "collisions_per_site_and_s_at_10_Pa": [9900.0, 9000.0, 8300.0], "log10_chance_per_collision": {"rev-vdW-DF2": [0.0, 0.0, 0.0], "r²SCAN+rVV10": [0.0, 0.0, 0.0], "optB88-vdW": [0.0, 0.0, 0.0], "RPBE": [0.0, 0.0, 0.0], "range": [0.0, 0.0, 0.0], "range_without_RPBE": [0.0, 0.0, 0.0]}}}, "in_rev-vdW-DF2": {"apart": {"SiF2*": "Si to 2 Ir", "F*": "F to 2 Ir", "SiF*": "Si to 4 Ir"}, "along_the_path": {"before": {"eV_against_the_top_on_the_structures_mesh": -0.74, "parting_F1–Si2_Å": 1.62, "bonded": "Si to 4 Ir"}, "top": {"eV_against_the_top_on_the_structures_mesh": 0.0, "parting_F1–Si2_Å": 2.39, "bonded": "F to 1 Ir; Si to 4 Ir"}, "after": {"eV_against_the_top_on_the_structures_mesh": -0.44, "parting_F1–Si2_Å": 3.29, "bonded": "F to 2 Ir; Si to 4 Ir"}}, "at_the_top": {"bonds_to_the_slab_Å": {"F1–Ir(s)": [2.02], "Si2–Ir(s)": [2.4, 2.44, 2.44, 2.51]}, "own_bonds_Å": {"Si2–F3": 1.59}, "bader_charge_e": 0.3, "bader_charges_e": {"F1": -0.6, "Si2": 1.73, "F3": -0.83}, "work_function_eV": {"clean": 5.81, "with_it": 6.19}, "d_band_centre_of_the_bonded_atoms_when_clean_eV": -2.02, "largest_move_of_a_slab_atom_Å": 0.13, "wavenumbers_cm-1": "126i 88 117 172 232 248 273 457 895", "structure_Å": "F1 0.00 0.00 2.13; Si2 1.64 -1.63 1.52; F3 1.77 -1.75 3.10; Ir(s) 0.18 -0.16 0.12; Ir(s) 0.21 -2.94 0.06; Ir(s) 2.97 -2.95 0.02; Ir(s) 2.96 -0.20 0.06"}}, "notes": ["No barrier was sought between the gas and its adsorbed state."], "run_times": ["a search for a fragment's poses with the learned potential PET-MAD (83 atoms): 562 s on 16 vCPUs (Intel Xeon).", "a search for a step's saddles with the learned potential PET-MAD (83 atoms): 897 s on 16 vCPUs (Intel Xeon).", "rev-vdW-DF2 search for a saddle and its ends in our DFT code, with the learned potential PET-MAD choosing the steps (83 atoms): 599 s on 16 vCPUs (Intel Xeon).", "rev-vdW-DF2 relaxation of a slab in our DFT code (80 atoms): 58 s on 16 vCPUs (Intel Xeon).", "rev-vdW-DF2 single point on a slab in our DFT code, with a search for lower electronic states, 3 runs (80 to 83 atoms): 29 to 641 s each on 16 vCPUs (AMD EPYC, Intel Xeon).", "r²SCAN+rVV10 single point on a slab in our DFT code, with a search for lower electronic states, 2 runs (80 to 83 atoms): 193 to 316 s each on 16 vCPUs (AMD EPYC, Intel Xeon).", "optB88-vdW single point on a slab in our DFT code, with a search for lower electronic states, 2 runs (80 to 83 atoms): 49 to 68 s each on 16 vCPUs (AMD EPYC).", "RPBE single point on a slab in our DFT code, with a search for lower electronic states, 2 runs (80 to 83 atoms): 56 to 77 s each on 16 vCPUs (AMD EPYC, Intel Xeon).", "searches for saddles and their ends with a learned potential, and not DFT (83 atoms): 15 s on one shared H100.", "rev-vdW-DF2 force constants of an adsorbate by finite differences in our DFT code (83 atoms): 507 s on 16 vCPUs (Intel Xeon)."]}